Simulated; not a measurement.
{"formula": "Sr2IO6", "space_group": "P4/mnc", "property": "plasma frequency and Fermi velocity", "method": {"name": "r²SCAN", "program": "The DFT code and BoltzTraP2 26.3.1", "known_error": "In our tests on 28 metals, its plasma frequencies missed the measured ones by 13% in the median and were mostly too high, most of all in the magnets Fe and FeSn, at 1.7 and 2.6 times the measured."}, "notes": ["BoltzTraP2 interpolated the bands from 525 irreducible k-points. The sums over the Fermi surface are at 300 K, without spin–orbit coupling. The plasma frequency is Drude's, unscreened. All electrons are taken to have one mean free path λ, which isn't calculated. Correlations that make electrons heavier are left out.", "These are the figures of the magnetic order that is given, and can change much with that order.", "The remaining notes are on the crystal's structure and ground state.", "Without a U, r²SCAN can turn an insulating oxide or halide with moments into a metal.", "r²SCAN can give a metal moments that are too large, or that the real one lacks, and can choose the wrong order."], "caution": "Some of these results are doubtful; see the notes after them.", "structure": {"cell": {"a": 5.574, "c": 8.597}, "sites": [["Sr", "4d", 0, 0.5, 0.25], ["I", "2a", 0, 0, 0], ["O", "4e", 0, 0, 0.2184], ["O", "8h", 0.1637, 0.2918, 0]], "relaxed_in": "r²SCAN", "starting_structure": "a calculated one from the Alexandria database"}, "values": {"plasma_frequency_eV": 0.46, "rms_fermi_velocity_1e5_m_per_s": 1.07, "resistivity_times_mean_free_path_1e-16_ohm_m2": 277, "lowest_plasma_frequency_eV": 0.4, "highest_plasma_frequency_eV": 0.48, "resistivity_times_mean_free_path_along_best_axis_1e-16_ohm_m2": 269, "resistivity_times_mean_free_path_along_worst_axis_1e-16_ohm_m2": 295, "spin_polarisation_of_current_percent": -99}, "ground_state": {"method": "r²SCAN", "program": "dft", "energy_above_hull_meV_per_atom": 139, "magnetic_order": "ferromagnetic", "kind_of_order_is_decided_in_this_method": false}, "notes_on_the_results": {"notes": ["The plasma frequency is 0.48 eV in the ab plane and 0.40 along c, with a root mean square of 0.46.", "The resistivity times λ is 269 × 10⁻¹⁶ Ω m² in the ab plane and 295 along c, with a harmonic mean of 277.", "The mean plasma frequency is 0.03 eV for the majority spin and 0.46 eV for the minority spin, which add in squares. In these sums the two spins have 0.00 and 0.10 states per eV and atom. With one relaxation time, the current's spin polarisation is 99%, in favour of the minority spin.", "In this method it has few carriers, whose number rests on a slight overlap of the bands, so these figures are only rough.", "The remaining notes are on the crystal's structure and ground state.", "The magnetic order is undecided, since the lowest states are too close to rank with confidence."]}, "run_times": {"this_property": ["r²SCAN single point with band energies, 7 runs (18 atoms, 392 k-points, spin-polarised): from 18 s (bands at 40 k-points) to 1.7 min (bands at 220 k-points) on 16 vCPUs, summing to 4.2 min.", "BoltzTraP2, band interpolation and Boltzmann transport, 4 runs (18 atoms, 12 bands): from 4 s (40 irreducible k-points) to 8 s (525 irreducible k-points) on 4 vCPUs (Intel Xeon), summing to 20 s.", "Together these used 68 vCPU-minutes."]}}